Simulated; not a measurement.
{"formula": "PbO", "space_group": "Pbcm", "property": "phonon spectrum", "method": {"name": "harmonic phonons by finite displacements in r²SCAN+rVV10", "program": "The DFT code for the forces and phonopy 4.13 for the interpolation, with our own scripts for the force constants and sums", "known_error": "In our tests of r²SCAN on insulators without moments, the highest optical frequency at Γ, without any longitudinal shift, was typically 1.3% from the measured one (91 crystals) and the entropy at 298 K 1.2% (62), with nine in ten within about 6 and 4%, but one soft polar mode was 30% too low."}, "notes": ["The force constants are from frozen waves at 10 distinct wavevectors, on a superlattice that is at least 11 Å across.", "The LO–TO splitting is from Born charges and ε∞ found by perturbation theory with r²SCAN.", "The optical frequencies at Γ are without the shift of the longitudinal modes.", "The sums over the modes are given whether or not the crystal survives to each temperature, and leave out anharmonicity and thermal expansion.", "An instability between the calculated wavevectors could be missed, as could a weak one to a uniform strain.", "The Debye temperature is that of a Debye spectrum with the same mean frequency, and can lie far from the usual one, which rests on the sound waves.", "Wavevectors q are in the reciprocal axes of the conventional cell.", "The vibrations are calculated without spin–orbit coupling, which can shift them with such heavy atoms.", "The remaining notes are on the crystal's structure and ground state.", "The crystal's relaxation began in space group Pca2_1 with 8 atoms in the primitive cell, and ended within 0.03 Å of the higher symmetry of space group Pbcm.", "The gap in r²SCAN+rVV10 is typically 20 to 30% too narrow, by our tests.", "With spin–orbit coupling a gap in r²SCAN+rVV10 is usually too narrow, so it needn't be nearer the real one than the gap without."], "caution": "Some of these results are doubtful; see the notes after them.", "structure": {"cell": {"a": 5.93, "b": 5.508, "c": 4.706}, "sites": [["Pb", "4d", 0.2298, 0.0109, 0.25], ["O", "4d", 0.1329, 0.407, 0.25]], "relaxed_in": "r²SCAN+rVV10", "starting_structure": "a calculated one from the Materials Project"}, "values": {"has_imaginary_modes": null, "highest_frequency_cm-1": 535, "optical_frequencies_at_gamma_cm-1": [57, 60, 67, 72, 74, 89, 90, 104, 129, 147, 233, 292, 296, 300, 329, 359, 363, 363, 401, 432, 443], "highest_longitudinal_frequency_at_gamma_cm-1": 534, "frequencies_at_zone_boundary_cm-1": {"q = (1/2, 0, 0)": [10, 20, 36, 53, 67, 71, 71, 78, 86, 91, 100, 127, 146, 226, 298, 300, 301, 323, 356, 366, 386, 405, 443, 533], "q = (0, 1/2, 0)": [33, 33, 47, 47, 68, 68, 76, 76, 90, 90, 139, 139, 155, 155, 320, 320, 337, 337, 337, 337, 425, 425, 469, 469], "q = (1/2, 1/2, 0)": [41, 41, 51, 51, 73, 73, 73, 73, 86, 86, 137, 137, 155, 155, 319, 319, 333, 333, 352, 352, 439, 439, 461, 461], "q = (1/2, 1/2, 1/2)": [42, 42, 42, 42, 75, 75, 75, 75, 135, 135, 135, 135, 279, 279, 279, 279, 342, 342, 342, 342, 472, 472, 472, 472], "q = (1/2, 0, 1/2)": [44, 44, 63, 63, 72, 72, 96, 96, 121, 121, 132, 132, 246, 246, 289, 289, 339, 339, 372, 372, 415, 415, 482, 482], "q = (0, 1/2, 1/2)": [45, 45, 45, 45, 78, 78, 78, 78, 132, 132, 132, 132, 277, 277, 277, 277, 339, 339, 339, 339, 466, 466, 466, 466], "q = (0, 0, 1/2)": [47, 47, 64, 64, 80, 80, 92, 92, 122, 122, 130, 130, 244, 244, 289, 289, 336, 336, 373, 373, 412, 412, 454, 454]}, "dispersion_cm-1": {"(ζ, 0, 0)": {"ζ = 0": [0, 0, 0, 57, 60, 67, 72, 74, 89, 90, 104, 129, 147, 233, 292, 296, 300, 329, 359, 363, 368, 401, 432, 534], "ζ = 1/8*": [3, 11, 15, 51, 61, 67, 72, 76, 89, 90, 104, 129, 147, 233, 293, 297, 300, 328, 362, 363, 368, 401, 433, 535], "ζ = 1/4*": [6, 18, 26, 46, 63, 68, 71, 78, 89, 90, 103, 128, 146, 231, 296, 298, 300, 327, 359, 367, 372, 401, 438, 535], "ζ = 3/8*": [9, 20, 34, 50, 66, 70, 71, 78, 87, 91, 101, 128, 146, 228, 298, 299, 301, 324, 357, 367, 382, 404, 442, 534], "ζ = 1/2": [10, 20, 36, 53, 67, 71, 71, 78, 86, 91, 100, 127, 146, 226, 298, 300, 301, 323, 356, 366, 386, 405, 443, 533]}, "(0, ζ, 0)": {"ζ = 0": [0, 0, 0, 57, 62, 67, 72, 74, 89, 90, 104, 129, 147, 233, 296, 300, 326, 329, 363, 363, 401, 432, 443, 483], "ζ = 1/8*": [9, 15, 15, 58, 61, 67, 72, 81, 89, 90, 104, 129, 147, 225, 301, 303, 326, 327, 361, 362, 402, 430, 446, 482], "ζ = 1/4*": [18, 28, 29, 57, 59, 67, 72, 85, 89, 101, 102, 131, 146, 206, 312, 313, 324, 325, 356, 358, 407, 429, 453, 481], "ζ = 3/8*": [26, 36, 38, 54, 62, 71, 71, 81, 88, 95, 127, 134, 143, 182, 320, 321, 326, 326, 348, 349, 416, 429, 461, 476], "ζ = 1/2": [33, 33, 47, 47, 68, 68, 76, 76, 90, 90, 139, 139, 155, 155, 320, 320, 337, 337, 337, 337, 425, 425, 469, 469]}, "(0, 0, ζ)": {"ζ = 0": [0, 0, 0, 57, 60, 67, 72, 89, 90, 104, 129, 147, 233, 292, 296, 300, 329, 359, 363, 363, 401, 404, 432, 443], "ζ = 1/8": [11, 18, 29, 61, 63, 63, 81, 89, 93, 103, 129, 147, 242, 275, 281, 295, 346, 350, 360, 381, 397, 406, 434, 445], "ζ = 1/4*": [16, 35, 52, 57, 65, 76, 86, 94, 102, 102, 128, 145, 252, 257, 267, 286, 348, 350, 358, 395, 402, 412, 440, 456], "ζ = 3/8*": [35, 52, 53, 66, 73, 83, 85, 96, 111, 114, 126, 140, 236, 264, 267, 294, 331, 353, 359, 389, 410, 411, 447, 458], "ζ = 1/2": [47, 47, 64, 64, 80, 80, 92, 92, 122, 122, 130, 130, 244, 244, 289, 289, 336, 336, 373, 373, 412, 412, 454, 454]}}, "density_of_states": {"bin_width_cm-1": 40, "percent_of_modes": [7, 20, 14, 10, 1, 2, 7, 9, 10, 5, 6, 8, 2, 0]}, "mean_frequency_cm-1": 216, "mean_frequency_by_element_cm-1": {"Pb": 90, "O": 341}, "debye_temperature_of_the_mean_frequency_K": 414, "widest_gap_cm-1": 0, "zero_point_energy_meV_per_atom": 40.1, "vibrational_free_energy_meV_per_atom": {"50 K": 39, "100 K": 34, "200 K": 13, "298 K": -17, "600 K": -150, "1000 K": -385}, "vibrational_entropy_J_per_K_mol_atoms": {"50 K": 6.2, "100 K": 13.7, "200 K": 25.2, "298 K": 33.5, "600 K": 49.9, "1000 K": 62.3}, "isochoric_heat_capacity_J_per_K_mol_atoms": {"50 K": 8.4, "100 K": 13.5, "200 K": 19.6, "298 K": 22.1, "600 K": 24.2, "1000 K": 24.7}, "isochoric_specific_heat_at_298_K_J_per_g_K": 0.198, "mean_on_site_force_constant_N_per_m": {"Pb": 146, "O": 119}, "rms_displacement_along_one_axis_at_298_K_Å": null, "rms_displacement_along_one_axis_at_0_K_Å": null, "rms_displacement_by_axis_at_298_K_Å": null}, "measured": ["The measured standard entropy is 34.35 J/(K·mol of atoms), at 298.15 K (quoted by the CRC Handbook of Chemistry and Physics, 2000).", "A measured entropy includes any share of the spins and of the conduction electrons, and what expansion adds, which a value at a fixed volume leaves out.", "Measured: heat capacity 45.78 J/(mol K) (yellow, orthorhombic, 298 K).", "Measured: standard entropy 68.7 J/(mol K) (massicot (yellow), 298.15 K).", "Measured: standard entropy 69 J/(mol K) (yellow, 298 K)."], "ground_state": {"method": "r²SCAN+rVV10", "program": "dft", "energy_above_hull_meV_per_atom": 0, "magnetic_order": "none"}, "notes_on_the_results": {"notes": ["No mode is imaginary at the wavevectors that were calculated. Between them the interpolation dips to 8i cm⁻¹ in a few modes, which is probably its own error. Calculated directly at q = (0, 0, 1/8), where it gave 8i, the lowest mode is 11 cm⁻¹.", "The zone's boundary is listed only where a wave doubles the cell. The softest mode there has 93% of its kinetic energy on Pb, and moves the atoms mostly along b.", "The spectrum has no gap wider than 6 cm⁻¹.", "The displacements are unsettled and may be far off, and the sums at 50 to 200 K are less sure than the rest, since they rest on the longest waves, which the interpolation makes too soft.", "A mode at Γ or on the zone's boundary is too soft, beside the calculation's noise, to be sure of its frequency or that it's real.", "The dispersion's lines are in the reciprocal axes of the conventional cell, and run from Γ up to the wave that doubles the primitive cell. A point with * is interpolated, which is least sure for the lowest branches, and can make a real mode imaginary. At ζ = 0 the longitudinal modes have their shift for that direction. Here the interpolation may well make the lowest modes too soft."]}, "run_times": {"this_property": ["r²SCAN+rVV10 single point, 2 runs (8 atoms): 10 s (192 k-points) and 15 s (240 k-points) on 4 vCPUs (AMD EPYC).", "r²SCAN+rVV10 single point, 50 runs: from 6 s (8 atoms, 192 k-points) to 76 s (64 atoms, 30 k-points) on 16 vCPUs, summing to 19 min.", "r²SCAN DFPT permittivity and Born charges with their ground state (8 atoms, 96 k-points, further k-points of its own for the field's response): 15 s on 16 vCPUs (AMD EPYC).", "phonopy, phonon spectrum and thermal properties from given force constants (8 atoms): 2 s on 4 vCPUs (AMD EPYC).", "phonopy, phonon density of states from given force constants (8 atoms): 2 s on 4 vCPUs (Intel Xeon).", "phonopy, phonon dispersion from given force constants (8 atoms): 1 s on 4 vCPUs (Intel Xeon).", "Together these used 5.1 vCPU-hours."]}}